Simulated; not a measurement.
{"formula": "AgPbAsS3", "space_group": "P2_1/c", "property": "point defect", "of": {"defect": "Pb vacancy"}, "method": {"name": "HSE06 supercell at one k-point, with the atoms held where r²SCAN left them after a search in PBEsol, and corrected for its size", "program": "VASP 6.6.1, with our DFT code for the band gap and the permittivities, and pydefect 0.10.1 for the correction"}, "notes": ["Charges from +2 to −2 were calculated, in a supercell of 48 atoms whose images lie 9.6 Å apart. There, at one mean-value k-point, away from Γ, VASP relaxed 36 defect structures with PBEsol, and then, with r²SCAN, the best at each charge that the defect held. A relaxation stops, often at its first step in the second functional, once it is predicted to gain under 4 meV more in the first or 8 meV in the second, and that gain is counted. One that runs out of steps may have up to 50 meV left. The size correction (after Kumagai and Oba) uses a static permittivity of 19 to 32 by axis.", "Only the nearest neighbours are listed, so longer bonds may be left out.", "The remaining notes are on the crystal's structure and ground state.", "r²SCAN puts Cu's and Ag's filled d levels too high, so such a compound's gap is typically 0.6 to 1.1 eV too narrow, and can close.", "With spin–orbit coupling a gap in r²SCAN is usually too narrow, so it needn't be nearer the real one than the gap without."], "caution": "Some of these results are doubtful; see the notes after them.", "structure": {"cell": {"a": 6.045, "b": 12.667, "c": 7.417, "beta": 90.12}, "sites": [["Ag", "4e", 0.1931, 0.2367, 0.3909], ["Pb", "4e", 0.2581, 0.5877, 0.3393], ["As", "4e", 0.2729, 0.5937, 0.8488], ["S", "4e", 0.0958, 0.1277, 0.6556], ["S", "4e", 0.2794, 0.0497, 0.1636], ["S", "4e", 0.381, 0.7159, 0.6434]], "relaxed_in": "r²SCAN", "starting_structure": "a measured one from the Crystallography Open Database"}, "values": {"host_band_gap_eV": 2.09, "stable_charges": null, "transition_levels": [{"charges": "+2/-2", "above_valence_band_eV": null, "below_conduction_band_eV": null}]}, "ground_state": {"method": "r²SCAN", "program": "our DFT code", "energy_above_hull_meV_per_atom": 0, "magnetic_order": "none"}, "notes_on_the_results": {"notes": ["VASP then ran HSE06 on five of the defect's structures and on the perfect cell, with the atoms held. Those are the states that were stable in r²SCAN or might become so, and the hybrid hasn't tested any other charge. The valence-band top is the perfect cell's highest level, moved by r²SCAN's step from its k-point to the true top, and the gap of 2.1 eV is HSE06's by our DFT code. These values leave out spin–orbit coupling, which narrows the ground state's gap by 0.20 eV.", "As the Fermi level rises through the gap, the defect's charge seems to go from +2 to −2. (+2/−2) isn't settled: at a charge of +1, its electron might trap itself in so polar a crystal, and no distortion that would trap it was calculated. Whatever that state's energy, the charges +2 and 0 cross 0.64 eV above the valence-band top and 1.44 eV below the conduction-band bottom. The charge of −2 may not be stable at all, since the state at a charge of +1 may lie lower.", "Counting from the valence-band top, the study from r²SCAN's energies, in the same gap, has (+2/−2) unsettled at 0.53 eV.", "At a charge of −2, its 6 nearest S (at first 2.84 to 3.29 Å away) move by up to 0.3 Å outwards and 0.2 Å inwards. At a charge of +2, one S atom nearby moves 2.6 Å, into the empty site, and then has 2 S at 2.02 to 2.08 Å.", "At a charge of +2 and 0 at least one starting structure didn't settle, or rearranged the whole cell, and is left out. At a charge of 0 or above, the vacancy's holes can bond the anions around it in many ways. So further starting structures brought those anions together, or moved one towards the empty site. The most promising new structures, if any, were also relaxed in r²SCAN, and count where it finds them clearly lower. A still lower one isn't ruled out.", "These further numbers aren't settled. By HSE06's own states, at +2, 0, −1 and −2, (+2/−2) lies 0.62 eV above the valence-band top.", "The remaining notes are on the crystal's structure and ground state.", "The ground state's band edges weren't searched for again with spin–orbit coupling, so its gap with that may be too wide."], "on_the_method": {"known_error": "This sort of defect wasn't checked systematically, but donors' levels deeper than 0.1 eV were 0.3 eV from measured ones on average, and anion vacancies' 0.5 eV."}}, "run_times": {"this_property": ["Our DFT code, r²SCAN single point (24 atoms, 18 k-points): 18 s on 4 vCPUs (Intel Xeon).", "Our DFT code, HSE06 single point with band energies (24 atoms, 18 k-points, bands at 3 k-points): 1.7 min on 32 vCPUs (Intel Xeon).", "Our DFT code, r²SCAN single point with band energies (24 atoms, 32 k-points, bands at 4 k-points): 9 s on 16 vCPUs (Intel Xeon).", "Our DFT code, r²SCAN DFPT Γ-point phonons, permittivity and Born charges with their ground state (24 atoms, 36 k-points, further k-points of its own for the field's response): 3.0 min on 16 vCPUs (Intel Xeon).", "pydefect, finite-size charge corrections, 39 runs: 2 to 4 s each on 4 vCPUs, summing to 1.8 min.", "Its runs, timed or not, include those on the perfect crystal, and the semilocal search for the defect's structures."]}}